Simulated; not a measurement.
{"formula": "C4H4CuN3O3", "space_group": "Pnma", "property": "magnetic ground state among collinear orders", "method": {"name": "r²SCAN+rVV10", "program": "dft", "known_error": "On insulators without a U in our tests, it told rightly whether a magnet has a net moment or is an antiferromagnet in 124 of 135, missed measured ordered moments by 0.4 μB on average, and gave an order to 9 of 22 that really have none. Its competing phases and elements may have used any of our builds. Put on one zero, their energies agreed within 0.13 meV per atom in nine of ten, but about one magnetic run in fifty ended in another state."}, "notes": ["r²SCAN+rVV10 puts Cu's and Ag's filled d levels too high, so such a compound's gap is typically 0.6 to 1.1 eV too narrow, and can close."], "structure": {"cell": {"a": 8.135, "b": 6.48, "c": 11.394}, "sites": [["Cu", "4c", 0.0748, 0.25, 0.1603], ["C", "8d", 0.0815, 0.1436, 0.8406], ["C", "8d", 0.1801, 0.6437, 0.0856], ["O", "4c", 0.118, 0.25, 0.3537], ["O", "4c", 0.3569, 0.25, 0.1812], ["O", "4c", 0.4447, 0.25, 0.0002], ["N", "4c", 0.4728, 0.25, 0.1068], ["N", "8d", 0.0523, 0.5341, 0.1276], ["H", "8d", 0.1889, 0.0567, 0.814], ["H", "8d", 0.215, 0.0597, 0.5524]], "relaxed_in": "r²SCAN+rVV10", "starting_structure": "a measured one from the Crystallography Open Database"}, "values": {"magnetic_order": "none", "kind_of_order_is_decided_in_this_method": true, "net_moment_μB_per_formula_unit": 0.0}, "ground_state": {"method": "r²SCAN+rVV10", "program": "dft", "energy_above_hull_meV_per_atom": 481}, "notes_on_the_results": {"notes": ["Its volume ends 5% smaller than in the measured structure from which it began. The calculation leaves out thermal and zero-point expansion.", "No moments survive from a start with parallel spins."]}}